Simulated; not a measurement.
{"fragment": "Ti(N(CH3)2)2", "formula": "TiC4H12N2", "face": "TiSi(210)", "about": "Part of a network of reactions for the thermal atomic layer deposition of TiSi on itself. The slab was cut from the crystal at rev-vdW-DF2's lattice (a = 6.520, b = 3.632, c = 4.994 Å), and is 8.2 Å thick, with its lowest 56% of atoms held and Si outermost. In rev-vdW-DF2 it had the lowest surface energy of 38 endings of 9 low-index faces that aren't polar, each in its smallest cell, at chemical potentials midway between those of the film's equilibria with its two neighbouring solids. In rev-vdW-DF2's tests of this slab with Cl, CO and an adatom, a finer k-mesh than the energies' moved an energy of adsorption by up to 0.005 eV (0.3%), a wider cell (where the site was the same) by 0.006 eV (0.4%), and more held layers by 0.03 eV (1.6%), where the percentages are of those energies' mean size.", "method": "Plane-wave PAW DFT. rev-vdW-DF2 made the structures and vibrations, from starts that learned potentials proposed, and r²SCAN+rVV10, optB88-vdW and RPBE are single points on those structures. optB88-vdW is close kin to rev-vdW-DF2, so their agreement shows little, and RPBE has no dispersion, so it binds large fragments too weakly. A star marks what is adsorbed. Each fragment is alone in its cell on a clean face, where a film that grows is crowded and rough. Energies are electronic, with no zero-point energy unless they say so. The slab is Ti32Si32, with its lowest 36 atoms held, in a cell of 0.97 nm² by 25 Å, with a dipole correction. Its k-mesh is 2×2 shifted for structures and 3×3 shifted for energies, which are extrapolated from a Gaussian smearing of 0.2 eV. Each energy had a search for lower electronic states. rev-vdW-DF2's also tested for a magnet, and the other methods have spin only where it found one. Free molecules and solids were relaxed in rev-vdW-DF2 too, in cells and meshes of their own, and each method has one cutoff for them and the slab. Atoms count as bonded within 1.22 times the sum of their covalent radii plus 0.1 Å, and hollows of different stacking aren't told apart. Wavenumbers are with the slab held still, so by the reduced mass the stretch of a bond to one of its atoms is too low, by up to about half where that atom is much the lighter.", "search": "The learned potential PET-MAD relaxed 112 starts, which were made by docking it at random sites. It then tried 96 changes to the lowest. Another learned potential relaxed 144 more starts. DFT relaxed 5 of the proposed structures.", "known_errors": ["Against 9 binding energies of H, O and small molecules on Ru, Rh and Ir, derived from measurements, the mean absolute error was 0.33 eV (29% of the mean size) in rev-vdW-DF2, 0.49 (43%) in r²SCAN+rVV10, 0.33 (29%) in optB88-vdW and 0.29 (25%) in RPBE. In rev-vdW-DF2, all of them were too strong. RPBE's error is mostly that of NH₃ and two alkanes, which it binds too weakly or not at all. In rev-vdW-DF2, 7 differences between them of over 0.2 eV (0.61 on average) were 25% off, and 100% had the right sign. So rev-vdW-DF2 missed our pass mark (0.2 eV and 25%, with differences under 50% off and 85% right in sign). Trends between faces are barely tested. No measured case had a halogen, a precursor or a large ligand, or was on Mo or a compound.", "In all 26 whole reactions that were checked against tabulated enthalpies (of metal halides, carbonyls and RuO₄), all four methods put the way from the gaseous precursor to the film too far uphill, by a mean 1.6 to 1.9 eV a molecule (47% to 57% of the mean size). Their spread doesn't show this error, and how it's shared among the steps is unknown.", "A random 75 early fragments were searched again, about three times as hard and from another seed. In rev-vdW-DF2 that found a state over 0.1 eV lower (3% of a mean formation energy) in 6 of them, by at most 0.8 eV. The larger ones among them had had about 50 to 65 starts on PET-MAD, where later ones have 112."], "formation_energy_eV": {"reaction": "Ti(solid) + 4 CH4(g) + 2 NH3(g) → Ti(N(CH3)2)2* + 5 H2(g)", "rev-vdW-DF2": 1.3, "r²SCAN+rVV10": 1.66, "optB88-vdW": 1.15, "RPBE": 3.61, "range": "2.46 eV, 127% of their mean size (0.51 eV without RPBE)", "signs": "agree"}, "in_rev-vdW-DF2": {"bonded": "Ti to 2 Si and 3 Ti; N to 1 Ti (×2)", "bonds_to_the_slab_Å": {"Ti1–Si(s)": [2.4, 2.66], "Ti1–Ti(s)": [2.86, 2.98, 3.27], "N6–Ti(s)": [2.26], "N15–Ti(s)": [2.22]}, "own_bonds_Å": {"Ti1–C2": 2.5, "Ti1–N6": 2.02, "C2–N6": 1.46, "N6–C7": 1.47, "Ti1–N15": 2.08, "C11–N15": 1.47, "Ti1–C16": 2.47, "N15–C16": 1.46, "Ti1–H17": 2.14}, "bader_charge_e": 0.11, "bader_charges_e": {"Ti1": 1.34, "C2": 0.26, "N6": -1.17, "C7": 0.32, "C11": 0.32, "N15": -1.17, "C16": 0.24}, "work_function_eV": {"clean": 4.59, "with_it": 3.19}, "d_band_centre_of_the_bonded_atoms_when_clean_eV": 1.03, "largest_move_of_a_slab_atom_Å": 0.33, "wavenumbers_cm-1": "73 84 90 99 132 161 173 182 190 210 216 227 241 266 274 292 314 371 413 494 509 876 880 1035 1040 1050 1053 1099 1104 1117 1117 1183 1196 1354 1357 1383 1384 1404 1407 1421 1422 1435 1444 1483 1495 2592 2698 2856 2859 2868 2872 2915 2917 2919 2920 2997 2999", "poses_and_their_eV_above_it_on_the_structures_mesh": [["Ti to 2 Si and 3 Ti; N to 1 Ti (×2)", 0.0], ["Ti to 2 Si and 3 Ti; N to 1 Ti (×2)", 0.15], ["Ti to 1 Si and 3 Ti; N to 1 Ti (×2)", 0.19], ["Ti to 3 Si and 2 Ti; N to 1 Ti", 0.23]], "structure_Å": "Ti1 0.00 0.00 1.41; C2 2.03 -0.45 2.80; H3 3.13 -0.56 2.70; H4 1.75 -0.48 3.87; H5 1.86 0.59 2.40; N6 1.29 -1.43 2.01; C7 1.15 -2.70 2.74; H8 2.13 -3.18 2.88; H9 0.51 -3.39 2.18; H10 0.70 -2.54 3.74; C11 -0.10 2.80 2.94; H12 -0.76 3.66 3.14; H13 0.84 3.18 2.53; H14 0.11 2.31 3.92; N15 -0.72 1.86 2.00; C16 -1.81 1.13 2.66; H17 -2.00 0.14 2.15; H18 -1.59 0.93 3.72; H19 -2.79 1.63 2.57; Si(s) -0.24 0.08 -0.98; Ti(s) 2.06 1.23 -0.81; Ti(s) 1.49 -1.83 -0.21; Ti(s) -0.76 2.43 -0.14; Si(s) -1.18 -1.95 0.04"}, "run_times": ["a search for a fragment's poses with the learned potential PET-MAD (83 atoms): 921 s on 16 vCPUs (Intel Xeon).", "relaxations with a learned potential, and not DFT (83 atoms): 33 s on one shared H100.", "rev-vdW-DF2 relaxation of a slab, 6 runs (64 to 83 atoms): 52 to 572 s each on 16 vCPUs (AMD EPYC, Intel Xeon).", "rev-vdW-DF2 single point on a slab, with a search for lower electronic states, 3 runs (64 to 83 atoms): 60 to 227 s each on 16 vCPUs (AMD EPYC, Intel Xeon).", "r²SCAN+rVV10 single point on a slab, with a search for lower electronic states, 2 runs (64 to 83 atoms): 119 to 346 s each on 16 vCPUs (AMD EPYC, Intel Xeon).", "optB88-vdW single point on a slab, with a search for lower electronic states, 2 runs (64 to 83 atoms): 41 to 72 s each on 16 vCPUs (AMD EPYC, Intel Xeon).", "RPBE single point on a slab, with a search for lower electronic states, 2 runs (64 to 83 atoms): 32 to 47 s each on 16 vCPUs (Intel Xeon).", "rev-vdW-DF2 force constants of an adsorbate by finite differences in the DFT code, 4 runs (83 atoms): 279 to 967 s each on 16 vCPUs (AMD EPYC, Intel Xeon)."]}